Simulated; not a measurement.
{"material": "amorphous Pr₀.₇La₀.₃O₀.₉₁N₀.₃₉ on GaN", "family": "amorphous insulators on GaN and silicon carbide", "design": {"channel": "GaN", "host": "Pr", "guest": "La", "share": 0.3, "nitrogen": 0.3}, "what": "one cell of amorphous Pr₀.₇La₀.₃O₀.₉₁N₀.₃₉", "formula": "La12Pr28N16O36", "method": "Quenched from the melt with the learned potential PET-MAD, which also gave the vibrations, and relaxed with its cell in r²SCAN (our DFT code). The gap with vibrations is from one snapshot, so its difference from the gap at rest is noisy. A gap is at Γ. It passes over one filled level for every 20 anions, and up to as many empty ones that are spread over fewer than ten atoms. The optical permittivity is from r²SCAN in VASP.", "check_against_measurements": {"summary": "Barriers for holes were compared with 18 photoemission values from three groups, mostly of simple oxides on GaN. A change of insulator within one group's values was 0.63 eV off, against 1.03 eV for predicting no change, but among the metal oxides alone it was hardly better than predicting no change. Barriers for electrons failed the same check (1.6 eV off, no better than no change), and oxynitrides, the interface's own dipole and the other properties are unchecked.", "properties": {"barrier for holes": {"bar": "missed, with an error in a change of 0.63 eV, where 0.5 was allowed and predicting no change gives 1.03", "least_change_taken_as_resolved": "0.65 eV"}}, "failed": {"barrier for electrons": "an error in a change of 1.63 eV, against a bar of 0.50 and 1.60 for predicting no change"}}, "known_limit": "Against 12 measured cases on GaN and SiC, ten of this method's conduction edges were within about 0.8 eV, as often high as low. MgO's was about 3 eV too low, and that of an oxide of Al and Ti 1.5 eV too high. So a change in the barrier for electrons between insulators was no better than predicting none. Where our DFT code holds a lanthanide's 4f shell in the core, it uses pslibrary's PAW files with an added f projector. That projector was set by agreement with VASP, so a repeat in VASP isn't wholly independent.", "caveats": ["The learned potential treated Pr as La. DFT has Pr with its 4f shell in the core, so the edges leave out any 4f levels.", "By our own rule, a cell is partly crystallised if its cations' strongest Bragg peak is over half a perfect crystal's. Glassy ones have 0.15 to 0.4 of it, and some lie between.", "The hybrid's gaps of these glasses can miss those of real films by about 2 eV either way. Silica's is 9.9 eV against a measured 8.9 (Afanas'ev and Stesmans, 2000), and MgO's barriers on GaN are 2.3 eV for holes and 0.1 for electrons, against a measured 1.2 and 2.8 (Supardan and colleagues, 2019)."], "quench_ps": 13.8, "partly_crystallised": false, "density_g_cm3": 5.895, "optical_permittivity_zz": 5.01, "gap_ev": {"r2scan": 2.032, "hse06": 2.676, "dielectric_dependent_pbe0": 3.055, "dielectric_dependent_pbe0_with_vibrations": 2.975}, "cations": {"La": {"anions_around": 5.667, "median_bond_angstrom": 2.466}, "Pr": {"anions_around": 5.321, "median_bond_angstrom": 2.425}}, "largest_force_left_ev_angstrom": 0.059, "structure_from_learned_potential": {"lattice_angstrom": [[12.176, 0.0, 0.0], [0.0, 12.176, 0.0], [0.0, 0.0, 12.176]], "sites_fractional": [["Pr", 0.4239, 0.3799, 0.8863], ["O", 0.8904, 0.4256, 0.87], ["O", 0.2412, 0.4442, 0.8599], ["La", 0.617, 0.9231, 0.4596], ["Pr", 0.6568, 0.271, 0.4876], ["O", 0.0574, 0.6307, 0.8814], ["La", 0.6552, 0.5662, 0.02], ["N", 0.7912, 0.205, 0.3828], ["O", 0.494, 0.9834, 0.3231], ["N", 0.4707, 0.5674, 0.9421], ["Pr", 0.5136, 0.5921, 0.3487], ["La", 0.1582, 0.8811, 0.7161], ["Pr", 0.2721, 0.8055, 0.2501], ["O", 0.757, 0.9541, 0.9015], ["Pr", 0.9235, 0.0419, 0.8437], ["Pr", 0.3517, 0.9842, 0.9833], ["N", 0.9623, 0.7166, 0.3848], ["Pr", 0.8801, 0.7967, 0.5655], ["La", 0.1589, 0.7576, 0.9822], ["O", 0.326, 0.6126, 0.2938], ["O", 0.708, 0.1882, 0.1225], ["Pr", 0.3633, 0.5518, 0.1007], ["N", 0.0115, 0.2317, 0.5124], ["O", 0.9022, 0.0869, 0.0416], ["O", 0.2285, 0.9746, 0.3661], ["N", 0.261, 0.0916, 0.1127], ["O", 0.5361, 0.438, 0.721], ["La", 0.7892, 0.7476, 0.2962], ["Pr", 0.2112, 0.2744, 0.1155], ["Pr", 0.6431, 0.0937, 0.9633], ["Pr", 0.6606, 0.5541, 0.6118], ["Pr", 0.0251, 0.5716, 0.5101], ["N", 0.6586, 0.3725, 0.9924], ["O", 0.819, 0.2, 0.8391], ["Pr", 0.8601, 0.2828, 0.0232], ["O", 0.9845, 0.3928, 0.129], ["O", 0.0413, 0.4757, 0.6879], ["Pr", 0.2487, 0.4358, 0.3695], ["Pr", 0.0748, 0.0227, 0.0972], ["Pr", 0.3472, 0.1037, 0.3068], ["O", 0.7431, 0.8896, 0.1692], ["O", 0.1921, 0.2575, 0.3043], ["N", 0.2703, 0.7536, 0.8142], ["La", 0.9019, 0.5997, 0.7802], ["O", 0.048, 0.1526, 0.7243], ["O", 0.6705, 0.7717, 0.5775], ["N", 0.0712, 0.4715, 0.3523], ["O", 0.9888, 0.075, 0.2732], ["O", 0.0534, 0.7194, 0.6489], ["Pr", 0.4025, 0.3743, 0.5916], ["Pr", 0.872, 0.0811, 0.5304], ["Pr", 0.0362, 0.904, 0.3582], ["O", 0.76, 0.3642, 0.6233], ["O", 0.615, 0.0864, 0.5748], ["N", 0.8112, 0.9274, 0.4129], ["O", 0.8454, 0.5997, 0.5883], ["O", 0.2586, 0.4968, 0.5527], ["La", 0.4588, 0.0951, 0.6978], ["Pr", 0.7991, 0.8, 0.0052], ["Pr", 0.1927, 0.1654, 0.8297], ["Pr", 0.1681, 0.1252, 0.5322], ["Pr", 0.6773, 0.8655, 0.751], ["O", 0.6119, 0.7658, 0.0232], ["N", 0.1044, 0.8299, 0.1712], ["N", 0.1153, 0.9608, 0.9007], ["O", 0.5057, 0.9506, 0.821], ["O", 0.8396, 0.6548, 0.1326], ["N", 0.3561, 0.8069, 0.0711], ["N", 0.56, 0.4544, 0.4798], ["O", 0.1635, 0.5755, 0.0837], ["N", 0.7438, 0.7025, 0.8338], ["Pr", 0.4548, 0.7446, 0.8896], ["La", 0.016, 0.5882, 0.2073], ["La", 0.5457, 0.8644, 0.1689], ["Pr", 0.9483, 0.3153, 0.6822], ["N", 0.3824, 0.353, 0.0839], ["O", 0.5097, 0.0253, 0.0722], ["O", 0.0432, 0.9713, 0.5403], ["O", 0.0842, 0.247, 0.9612], ["N", 0.5533, 0.5201, 0.1825], ["O", 0.842, 0.9492, 0.6825], ["La", 0.5683, 0.3271, 0.154], ["La", 0.7992, 0.0669, 0.2371], ["O", 0.5482, 0.1983, 0.8339], ["La", 0.9875, 0.2822, 0.3317], ["Pr", 0.6843, 0.3327, 0.8042], ["Pr", 0.0739, 0.4499, 0.9541], ["Pr", 0.2042, 0.5841, 0.7331], ["O", 0.2673, 0.0371, 0.6852], ["O", 0.3574, 0.2197, 0.4792], ["O", 0.3444, 0.2545, 0.7379], ["O", 0.5999, 0.7633, 0.3335]]}, "structure_after_r2scan": {"lattice_angstrom": [[12.141, -0.222, -0.444], [-0.222, 11.701, -0.443], [-0.444, -0.443, 12.752]], "sites_fractional": [["Pr", 0.4823, 0.3773, 0.8684], ["O", 0.8992, 0.4276, 0.8021], ["O", 0.1551, 0.4022, 0.7798], ["La", 0.5921, 0.9228, 0.4531], ["Pr", 0.678, 0.2748, 0.4961], ["O", 0.058, 0.6175, 0.8648], ["La", 0.6444, 0.5568, 0.0559], ["N", 0.8275, 0.2529, 0.3922], ["O", 0.4651, 0.9755, 0.3005], ["N", 0.4628, 0.5625, 0.9511], ["Pr", 0.52, 0.5791, 0.3388], ["La", 0.1447, 0.8926, 0.7544], ["Pr", 0.3034, 0.8183, 0.2434], ["O", 0.7879, 0.9633, 0.9081], ["Pr", 0.9488, 0.0687, 0.8535], ["Pr", 0.3194, 0.0056, 0.9935], ["N", 0.9346, 0.7071, 0.3899], ["Pr", 0.8916, 0.8001, 0.5573], ["La", 0.1628, 0.7412, 0.9819], ["O", 0.3341, 0.6202, 0.2881], ["O", 0.6979, 0.1724, 0.1369], ["Pr", 0.3556, 0.5207, 0.0861], ["N", 0.061, 0.21, 0.5121], ["O", 0.9625, 0.1789, 0.1611], ["O", 0.244, 0.9596, 0.3966], ["N", 0.2354, 0.0806, 0.1486], ["O", 0.5794, 0.4259, 0.7156], ["La", 0.784, 0.7772, 0.2825], ["Pr", 0.1936, 0.2676, 0.1205], ["Pr", 0.6474, 0.0876, 0.9451], ["Pr", 0.6284, 0.5953, 0.6244], ["Pr", 0.9172, 0.5178, 0.4481], ["N", 0.638, 0.3552, 0.9966], ["O", 0.8187, 0.2004, 0.9062], ["Pr", 0.8368, 0.2904, 0.0705], ["O", 0.9293, 0.4597, 0.0709], ["O", 0.018, 0.5028, 0.6025], ["Pr", 0.2347, 0.4862, 0.3834], ["Pr", 0.0589, 0.9948, 0.1257], ["Pr", 0.3339, 0.1131, 0.337], ["O", 0.7596, 0.9158, 0.1542], ["O", 0.2517, 0.3046, 0.3057], ["N", 0.2609, 0.7559, 0.8206], ["La", 0.9021, 0.6151, 0.7511], ["O", 0.0724, 0.1407, 0.7301], ["O", 0.6067, 0.7876, 0.5825], ["N", 0.0517, 0.4674, 0.3269], ["O", 0.9893, 0.026, 0.3062], ["O", 0.0365, 0.7364, 0.6728], ["Pr", 0.4148, 0.3651, 0.5829], ["Pr", 0.8923, 0.0824, 0.5409], ["Pr", 0.0658, 0.8748, 0.371], ["O", 0.8132, 0.2504, 0.6359], ["O", 0.5872, 0.1036, 0.5473], ["N", 0.7808, 0.9416, 0.4235], ["O", 0.804, 0.6125, 0.5771], ["O", 0.2882, 0.5047, 0.5671], ["La", 0.4604, 0.0868, 0.7013], ["Pr", 0.7911, 0.7962, 0.9926], ["Pr", 0.224, 0.2309, 0.8407], ["Pr", 0.1848, 0.0946, 0.572], ["Pr", 0.6958, 0.8807, 0.742], ["O", 0.6122, 0.768, 0.024], ["N", 0.1149, 0.8079, 0.1899], ["N", 0.0838, 0.9322, 0.9354], ["O", 0.5402, 0.9465, 0.8217], ["O", 0.8284, 0.6699, 0.1297], ["N", 0.3653, 0.8256, 0.0651], ["N", 0.5617, 0.4501, 0.4792], ["O", 0.1598, 0.5531, 0.0695], ["N", 0.7368, 0.7064, 0.8057], ["Pr", 0.4519, 0.7505, 0.8994], ["La", 0.0121, 0.6, 0.19], ["La", 0.5528, 0.9044, 0.1497], ["Pr", 0.0055, 0.3241, 0.6629], ["N", 0.3435, 0.3163, 0.0148], ["O", 0.4969, 0.0626, 0.0524], ["O", 0.0448, 0.9445, 0.5485], ["O", 0.0791, 0.2403, 0.9599], ["N", 0.5346, 0.4834, 0.1797], ["O", 0.8618, 0.9676, 0.6876], ["La", 0.5354, 0.279, 0.1259], ["La", 0.8071, 0.0842, 0.2645], ["O", 0.5831, 0.1897, 0.8073], ["La", 0.0266, 0.2564, 0.3408], ["Pr", 0.7344, 0.3193, 0.7874], ["Pr", 0.0468, 0.4411, 0.9362], ["Pr", 0.1791, 0.5868, 0.7067], ["O", 0.2928, 0.0451, 0.7902], ["O", 0.3485, 0.1823, 0.5143], ["O", 0.371, 0.2667, 0.7333], ["O", 0.5952, 0.7601, 0.3061]]}, "run_times": ["r²SCAN and HSE06 on the channel's crystal in our DFT code (4 atoms): 11 s on 16 vCPUs (Intel Xeon).", "melt, quench and vibrations of the glass with PET-MAD, 6 runs (92 atoms): 854 to 1,510 s each on 4 vCPUs (AMD EPYC, Intel Xeon).", "r²SCAN relaxation of the glass in our DFT code, 6 runs (92 atoms): 516 to 866 s each on 16 vCPUs (AMD EPYC, Intel Xeon).", "levels of the glass in our DFT code, once with HSE06 and twice with dielectric-dependent PBE0, 6 runs (92 atoms): 494 to 630 s each on 16 vCPUs (Intel Xeon).", "melt and quench of the insulator on the channel with PET-MAD, 10 runs (275 atoms): 688 to 1,567 s each on 16 vCPUs (AMD EPYC, Intel Xeon).", "r²SCAN relaxation of the stack in our DFT code, 10 runs (365 atoms): 787 to 1,278 s each on 16 vCPUs (AMD EPYC, Intel Xeon)."]}